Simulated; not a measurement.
{"formula": "SmBiW2O9", "space_group": "Pnma", "property": "orbital make-up of the electronic states", "method": {"name": "r²SCAN, with Löwdin's projections of the states", "program": "our DFT code", "known_error": "In our tests on 61 crystals, our DFT code and VASP agreed within 0.05 eV on a centre and 1 point on a share nine times in ten, but another choice of orbitals often changes a share by 10 to 60% of itself, and typically moves a centre by 0.1 eV, or by 0.3 for an early metal's d and 0.7 for a metal's p."}, "notes": ["Our DFT code projects the states on free atoms' orbitals, made orthogonal by Löwdin's method, and our own script averages over energy, so counts and shares are approximate.", "A shell's centre is the mean energy of the middle 80% of its filled states, over all its element's atoms, and its marks are the means around their 10% and 90% points. Its count includes its share of the bonds, so a formally empty shell has one too.", "What a shell has below the lowest energy that is counted, as in the 2s bands of N, O and F, is left out, so its count can be short.", "Energies are from the valence-band top, and states are counted down to −12 eV, or −17 for Bi 6s. A shell may have gaps between its marks, so its centre is a mean and needn't be a level. Weight in a distant band can pull a mark far out, and the centre too.", "The shares of the highest filled and the lowest empty state are means over any states that are degenerate with them. Those within 0.3 eV can differ, since a flatter band nearby can outweigh that state.", "The rest of the states lies in shells that aren't named, such as most elements' outer s, or in no orbital, as between the atoms. Most metals' empty p shells aren't projected on, so their neighbours' counts and shares take in part of that weight.", "The d shell of Sm is wide enough to take in part of the neighbours' states, so its weight in the filled states can be too high.", "These states are calculated without spin–orbit coupling, which would split Bi 6p and W 5d.", "The remaining notes are on the crystal's structure and ground state.", "Sm is calculated as trivalent, with its 4f electrons held in the core, so their moment and levels are left out. Its PAW file is pslibrary's, regenerated with an added f projector that was set by agreement with VASP.", "Sm's empty 4f level may really lie below the conduction band, and narrow the gap.", "The gap in r²SCAN is usually too narrow, unless a real 4f level lies inside it.", "With spin–orbit coupling a gap in r²SCAN is usually too narrow, so it needn't be nearer the real one than the gap without.", "The ground state's values with spin–orbit coupling are our DFT code's without it, plus the changes that VASP finds in r²SCAN, since our DFT code can't add it with our PAW files that hold 4f electrons in the core."], "caution": "The crystal's structure or ground state is in some doubt; see the notes after the results.", "structure": {"cell": {"a": 32.444, "b": 5.67, "c": 4.005}, "sites": [["Sm", "4c", 0.167, 0.25, 0.2313], ["Bi", "4c", 0.0273, 0.25, 0.8032], ["W", "4c", 0.2938, 0.25, 0.2962], ["W", "4c", 0.422, 0.25, 0.7955], ["O", "4c", 0.24, 0.25, 0.2226], ["O", "4c", 0.2978, 0.25, 0.7402], ["O", "4c", 0.4277, 0.25, 0.2397], ["O", "8d", 0.0284, 0.5228, 0.2332], ["O", "8d", 0.1114, 0.5041, 0.2325], ["O", "8d", 0.1789, 0.0237, 0.7271]], "relaxed_in": "r²SCAN", "starting_structure": "a measured one from the Crystallography Open Database"}, "values": {"filled_shells": {"Sm 5d": {"electrons_per_atom": 1.1, "centre_eV": -3.37, "lower_mark_eV": -5.0, "upper_mark_eV": -1.4}, "Bi 6s": {"electrons_per_atom": 1.8, "centre_eV": -7.89, "lower_mark_eV": -9.7, "upper_mark_eV": -1.1}, "Bi 6p": {"electrons_per_atom": 1.3, "centre_eV": -2.97, "lower_mark_eV": -5.0, "upper_mark_eV": -0.8}, "W 5d": {"electrons_per_atom": 3.1, "centre_eV": -4.19, "lower_mark_eV": -5.4, "upper_mark_eV": -2.5}, "O 2p": {"electrons_per_atom": 4.8, "centre_eV": -2.47, "lower_mark_eV": -4.8, "upper_mark_eV": -0.7}}, "shares_within_0.3_eV_of_the_valence_band_top_percent": {"O 2p": 85, "Bi 6s": 8, "Bi 6p": 5, "the rest": 1}, "shares_within_0.3_eV_of_the_conduction_band_bottom_percent": {"W 5d": 56, "O 2p": 21, "Bi 6p": 11, "Sm 5d": 6, "the rest": 5}, "shares_of_the_highest_filled_state_percent": {"O 2p": 86, "Bi 6s": 9, "Bi 6p": 3, "the rest": 1}, "shares_of_the_lowest_empty_state_percent": {"W 5d": 66, "O 2p": 23, "Sm 5d": 9, "the rest": 1}}, "ground_state": {"method": "r²SCAN", "program": "our DFT code", "energy_above_hull_meV_per_atom": 4, "magnetic_order_without_4f_moments": "none"}, "notes_on_the_results": {"notes": ["The remaining notes are on the crystal's structure and ground state.", "The ground state's band edges weren't searched for again with spin–orbit coupling, so its gap with that may be too wide."]}, "run_times": {"this_property": ["Our DFT code, r²SCAN single point with density of states (52 atoms, 90 k-points, 420-point k-mesh for the density of states): 4.2 min on 16 vCPUs (AMD EPYC)."]}}